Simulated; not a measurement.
{"formula": "CaAl2Te4", "space_group": "P4/nbm", "property": "point defect", "of": {"defect": "Te on Al's site", "site": ["Al", "2d", 0.75, 0.25, 0.5]}, "method": {"name": "HSE06 supercell at one k-point, with the atoms held where r²SCAN+rVV10 left them after a search in PBEsol, and corrected for its size", "program": "VASP 6.6.1, with our DFT code for the band gap and the permittivities, and pydefect 0.10.1 for the correction"}, "notes": ["Charges from +3 to −3 were calculated, in a supercell of 56 atoms whose images lie 13.2 Å apart. There, at one mean-value k-point, away from Γ, VASP relaxed 25 defect structures with PBEsol, and then, with r²SCAN+rVV10, the best at each charge that the defect held. A relaxation stops, often at its first step in the second functional, once it is predicted to gain under 4 meV more in the first or 8 meV in the second, and that gain is counted. One that runs out of steps may have up to 50 meV left. The size correction (after Kumagai and Oba) uses a static permittivity of 12.2 to 12.9 by axis. Of two sites it is on the one that is lowest at a charge of +3, by 0.29 eV in PBEsol. Its other charges were started only there, and on another site its levels may differ.", "Only the nearest neighbours are listed, so longer bonds may be left out.", "The remaining notes are on the crystal's structure and ground state.", "The gap in r²SCAN+rVV10 is typically 20 to 30% too narrow, by our tests.", "With spin–orbit coupling a gap in r²SCAN+rVV10 is usually too narrow, so it needn't be nearer the real one than the gap without."], "caution": "Some of these results are doubtful; see the notes after them.", "structure": {"origin_choice": 2, "cell": {"a": 8.08, "c": 6.703}, "sites": [["Ca", "2a", 0.25, 0.25, 0], ["Al", "2c", 0.75, 0.25, 0], ["Al", "2d", 0.75, 0.25, 0.5], ["Te", "8m", 0.0725, 0.9275, 0.2474]], "relaxed_in": "r²SCAN+rVV10", "starting_structure": "a calculated one, made by putting other elements into a structure from the Materials Project or the Crystallography Open Database and relaxing it with the learned potential PET-OMat"}, "values": {"host_band_gap_eV": 1.98, "stable_charges": [1, 0, -1, -3], "further_charges_may_be_stable": true, "transition_levels": [{"charges": "+1/0", "above_valence_band_eV": 0.97, "below_conduction_band_eV": 1.01}, {"charges": "0/-1", "above_valence_band_eV": 1.28, "below_conduction_band_eV": 0.7}, {"charges": "-1/-3", "above_valence_band_eV": 1.95, "below_conduction_band_eV": 0.02}]}, "ground_state": {"method": "r²SCAN+rVV10", "program": "our DFT code", "energy_above_hull_meV_per_atom": 7, "magnetic_order": "none"}, "notes_on_the_results": {"notes": ["VASP then ran HSE06 on six of the defect's structures and on the perfect cell, with the atoms held. Those are the states that were stable in r²SCAN or might become so, and the hybrid hasn't tested any other charge. The valence-band top is the perfect cell's highest level, moved by r²SCAN's step from its k-point to the true top, and the gap of 2.0 eV is HSE06's by our DFT code. These values leave out spin–orbit coupling, which narrows the ground state's gap by 0.12 eV.", "A charge of +2 isn't counted, since its last carriers may belong to the host, and stay near the defect only in so small a cell. But it may be a real state of the defect.", "As the Fermi level rises through the gap, the defect's charge seems to go from +2 to +1, then 0, then −1, then −3. (+2/+1) isn't settled, and came out 0.03 eV above the valence-band top and 1.95 eV below the conduction-band bottom. (+1/0) lies 0.97 eV above the valence-band top and 1.01 eV below the conduction-band bottom. (0/−1) lies 1.28 eV above the valence-band top and 0.70 eV below the conduction-band bottom. (−1/−3) lies 1.95 eV above the valence-band top and 0.02 eV below the conduction-band bottom. It takes more than one electron at once (negative U), and there the charge −2 lies 0.17 eV higher.", "Counting from the valence-band top, the study from r²SCAN+rVV10's energies, in the same gap, has (+1/0) at 0.99 eV; (0/−1) at 1.39 eV; (−1/−3) at 1.89 eV.", "At a charge of +2, with one unpaired electron and 61% of the atoms' spin on four Te, it has 4 Te at 2.89 to 2.91 Å, where Al had 4 Te at 2.64 Å. At a charge of +1, it has 4 Te at 2.91 Å and 2 Al at 3.51 Å, where Al had 4 Te at 2.64 Å and 2 Al at 3.35 Å. At a charge of 0, with one unpaired electron and 75% of the atoms' spin on two Te, it has 4 Te at 2.87 to 3.27 Å and 1 Al at 3.36 Å, where Al had 4 Te at 2.64 Å and 1 Al at 3.35 Å, and lies 0.4 Å off the site. At a charge of −1, it has 4 Te at 2.86 to 3.49 Å and 1 Al at 3.26 Å, where Al had 4 Te at 2.64 Å and 1 Al at 3.35 Å (of which 1 Te is now 3.58 Å away), and lies 0.6 Å off the site. At a charge of −3, it has 3 Te at 2.87 to 3.45 Å and 1 Ca at 3.22 Å, where Al had 4 Te at 2.64 Å (of which 2 Te are now 4.00 Å away), and lies 1.9 Å off the site, and one Ca atom has moved 0.7 Å towards the defect's site.", "That near the valence-band top, and at so high a charge, (+2/+1) may not lie in the gap at all, given the error of the correction for the cell's size. That near the conduction-band bottom, and at so high a charge, (−1/−3) may not lie in the gap at all, given the error of the correction for the cell's size."], "on_the_method": {"known_error": "This sort of defect wasn't checked systematically, but donors' levels deeper than 0.1 eV were 0.3 eV from measured ones on average, and anion vacancies' 0.5 eV."}}, "run_times": {"this_property": ["Our DFT code, r²SCAN single point, 2 runs (14 atoms): 10 s (24 k-points) and 15 s (96 k-points) on 4 vCPUs (AMD EPYC).", "Our DFT code, r²SCAN single point with band energies (14 atoms, 24 k-points, bands at 53 k-points): 12 s on 16 vCPUs (AMD EPYC).", "Our DFT code, r²SCAN single point with band energies (14 atoms, 24 k-points, bands at 28 k-points): 20 s on 4 vCPUs (AMD EPYC).", "Our DFT code, HSE06 single point with band energies (14 atoms, 36 k-points, bands at 1 k-point): 53 s on 16 vCPUs (AMD EPYC).", "Our DFT code, r²SCAN single point with band energies (14 atoms, 54 k-points, bands at 4 k-points): 14 s on 4 vCPUs (Intel Xeon).", "Our DFT code, r²SCAN DFPT Γ-point phonons, permittivity and Born charges with their ground state (14 atoms, 36 k-points, further k-points of its own for the field's response): 1.8 min on 16 vCPUs (Intel Xeon).", "pydefect, finite-size charge corrections, 33 runs: 2 to 4 s each on 4 vCPUs, summing to 80 s.", "Its runs, timed or not, include those on the perfect crystal, and the semilocal search for the defect's structures."]}}